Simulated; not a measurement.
{"formula": "Ba3MnNpS6", "space_group": "R-3c", "property": "electric field gradients and quadrupole couplings", "method": {"name": "r²SCAN+rVV10", "program": "dft", "known_error": "In our tests on 74 crystals, none a known magnet or with a U, 83 quadrupole couplings lay typically 10% from the measured ones, but small ones can be far off, and in four salts with nearly degenerate d orbitals Fe's Mössbauer splittings were mostly 1.6 to 3 times too large."}, "notes": ["The gradients are for atoms at rest. Vzz is the tensor's principal value of largest size. A coupling is the size of eQVzz/h, for the isotope's tabulated quadrupole moment Q (Stone, IAEA, INDC(NDS)-0833, 2021).", "Spin–orbit coupling is left out, which can move the gradients at and beside Np. In our tests it moved some heavy elements' by next to nothing, and Bi's in Bi₂Se₃ by over half.", "The gradients are those of the magnetic state, whose order, uneven filling of the orbitals or slight distortion can give a site a gradient or an asymmetry that the structure's symmetry forbids. Where it makes a site's atoms differ, the largest is given. An NQR line leaves out the hyperfine field of that order, which would split it.", "The remaining notes are on the crystal's structure and ground state.", "A partly filled 5f shell has several states in r²SCAN, and a calculation can end in one that is up to 0.1 eV per atom above the lowest, with another gap and another ranking of the magnetic orders.", "The ground state's moments on neptunium are the spins alone, without the orbital moments that spin–orbit coupling brings. The real moments on neptunium, and their order, may be quite different, or they may vanish.", "r²SCAN puts the filled 5f levels of neptunium too high and the empty ones too low, so the real gap may be much wider than r²SCAN's.", "r²SCAN+rVV10 can choose the wrong magnetic order, or give one to a crystal that really has none."], "caution": "Some of these results are doubtful; see the notes after them.", "values": {"sites": {"Ba": {"Vzz_1e21_V_per_m2": 4.93, "asymmetry": 0.09, "isotope": "137Ba", "quadrupole_coupling_size_MHz": 28.2, "highest_NQR_line_MHz": 14.1}, "Mn": {"Vzz_1e21_V_per_m2": -0.29, "asymmetry": 0.02, "Vzz_axis": "along c", "isotope": "55Mn", "quadrupole_coupling_size_MHz": 2.34, "highest_NQR_line_MHz": 0.703}, "Np": {"Vzz_1e21_V_per_m2": null}, "S": {"Vzz_1e21_V_per_m2": -1.37, "asymmetry": 0.84, "isotope": "33S", "quadrupole_coupling_size_MHz": 2.3, "highest_NQR_line_MHz": 1.28}}}, "structure": {"cell": {"a": 12.047, "c": 13.569}, "sites": [["Ba", "18e", 0.3811, 0, 0.25], ["Mn", "6b", 0, 0, 0], ["Np", "6a", 0, 0, 0.25], ["S", "36f", 0.0283, 0.1816, 0.3823]], "relaxed_in": "r²SCAN+rVV10", "starting_structure": "a guess, made by putting other elements into another crystal's structure, and relaxing or resizing it with learned potentials"}, "ground_state": {"method": "r²SCAN+rVV10", "program": "dft", "energy_above_hull_meV_per_atom": 0, "magnetic_order": "antiferromagnetic"}, "notes_on_the_results": {"notes": ["In 10²¹ V/m², Vzz comes out as −41.0 (asymmetry 0.00) at Np. That isn't given as a value, since the f shell may be partly filled, and this calculation can't be relied on for which of its orbitals are filled.", "Among the atoms of Mn, Vzz lies along 2 different directions.", "By Löwdin's projections, Mn's d orbitals hold 5.34 electrons, and dxy + dx²−y² − (dxz + dyz)/2 − dz² is +0.02, with z along the axis of Vzz. These counts move charge from anions to cations, so they compare only between sites with like neighbours, and to about 0.03 electron. A positive imbalance makes Vzz more positive, but uneven p orbitals, which aren't counted, often outweigh it.", "Where the asymmetry is near 1, Vzz's sign and axis say little.", "The remaining notes are on the crystal's structure and ground state.", "The ground state's band edges weren't searched for again with spin–orbit coupling, so its gap with that may be too wide."]}, "run_times": {"this_property": ["r²SCAN+rVV10 single point with electric field gradients (44 atoms, 54 k-points, spin-polarised): 4.4 min on 16 vCPUs (Intel Xeon).", "r²SCAN+rVV10 single point (44 atoms, 54 k-points, spin-polarised): 2.7 min on 16 vCPUs (AMD EPYC).", "Together these used 1.9 vCPU-hours."]}}